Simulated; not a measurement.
{"property": "adsorption energy", "adsorbate": "SiH2(NHtBu)2", "adsorbate_name": "bis(tert-butylamino)silane", "adsorbate_formula": "C8H22N2Si", "surface": "dried amorphous SiO₂, with strained, exposed Si and 1.4 free OH per nm²", "series": ["Adsorption of the disubstituted silanes, SiH2X2, on dried amorphous SiO₂, with strained, exposed Si and 1.4 free OH per nm², changing the group X", "Adsorption of SiH2(NHtBu)2 on amorphous SiO₂, changing how the surface is ended"], "definition": "The energy of the slab with one adsorbate, less those of the relaxed clean slab and the free adsorbate, so that a negative one means binding. It has no zero-point, thermal or spin–orbit term.", "method": "Plane-wave PAW DFT, with a dipole correction and Gaussian smearing of 0.01 eV, extrapolated to none. r²SCAN+rVV10 relaxed the slabs at a cutoff of 570 eV with the Γ point. rev-vdW-DF2, RPBE-D3, HSE06-D3 and ωB97M-V are self-consistent single points on those structures, at 510 eV (570 for ωB97M-V). D3 is the dftd3 library's, with zero damping for RPBE and Becke–Johnson damping for HSE06. The free adsorbate is in a box, at Γ, relaxed from a conformer that the learned potential OrbMol chose. The DFT code's cutoffs are the middle of a smooth edge, and its single points have its search for lower electronic states. The slab's runs have no spin, and that with the adsorbate was tested for a magnetic state.", "slab": "The slab was cut from a glass that the learned potential PET-MAD-S 1.6 quenched from the melt, and that r²SCAN+rVV10 relaxed to zero stress. Its lower part is held, and the cut bonds there are capped with H or OH. That potential chose which silanols to condense, and annealed the top, and r²SCAN+rVV10 then chose among several forms. Its cell has 58 O, 29 Si and 8 H, and one adsorbate on one side, which is 0.69 per nm².", "search": "The learned potential PET-MAD with D3 and another learned potential proposed poses from 240 starts and 48 further moves. DFT took a few steps in 10 trials, and went on to relax 4. The search was for the whole molecule, and didn't look for its reactions, whose products may lie much lower. Starts were put in contact, so a barrier may lie between the gas and a structure here.", "known_errors": "Against 14 measured energies of small molecules on hydroxylated silica, r²SCAN+rVV10 failed our check. It missed them by 0.51 eV on average (95% of their mean), mostly binding too strongly, and changes between like cases by 0.30 eV (326%). The other methods' errors in the energies were 83% in rev-vdW-DF2, 78% in RPBE-D3, 101% in HSE06-D3 and 93% in ωB97M-V. All but one of those cases set a powder against the best site of a small patch of glass, which has deep hollows and strained Si. They leave out additions across a Si–O bond, by a rule made after the first results. On quartz, the one crystal, r²SCAN+rVV10's error was 5%. None of those adsorbates had Si. In 76 adsorptions of molecules on silicon and, less often, its oxide and nitride, mostly weak ones, the mean differences from our values corrected to CCSD(T) were 8% (0.05 eV) for r²SCAN+rVV10, 10% for rev-vdW-DF2, 12% for ωB97M-V, 15% for RPBE-D3 and 17% for HSE06-D3. In 70 random cases, two searches that were at least as thorough as this one differed by over 0.05 eV in five (by up to 1.2 eV, or about 50%), and in a sixth only one of them found a minimum with the molecule whole. So a lower structure is missed in a few per cent or more. In 25 cases, 1.3 to 2 times the area moved the energy by 0.02 eV on average (1%), and 0.19 at most. In 27 cases on nine crystalline faces, a slab half as thick again moved it by 0.01 eV on average (1%) and 0.08 at most, but on rutile TiO₂(110) the thickness moved it by up to 0.3 eV (12%). ", "notes": ["This is one patch of 1.5 nm² of one glass, whose sites differ from each other and from other patches'. It has strained small rings, and hollows about 5 Å deep. Its two silanols are a vicinal pair, with no hydrogen bond. One top Si is strongly flattened, and may be unusually reactive.", "The energies here count from a higher, metastable form."], "in_r²SCAN+rVV10": {"geometry": {"about": "A bond here is a distance within 0.4 Å of the sum of two covalent radii, or 0.3 Å with H.", "binding": "1 of its N is bonded to 1 Si of the surface. It donates 1 hydrogen bond and accepts 1 hydrogen bond.", "bonds_to_the_surface": {"adsorbate N (which had bonds to 1 C, 1 H and 1 Si) to surface Si (which had bonds to 4 O)": {"ang": [1.94], "bond_index_ICOBI": [0.54]}}, "hydrogen_bonds_ang": [{"surface O–H···N": 1.9}, {"adsorbate N–H···O": 2.26}], "height_of_its_lowest_N_over_the_outermost_O_ang": 0.51, "its_most_changed_bonds_free_and_adsorbed_ang": {"Si–N": [[1.72, 1.864], [1.712, 1.716]], "C–N": [[1.469, 1.548], [1.468, 1.492]], "Si–H": [[1.489, 1.47], [1.484, 1.468]]}, "angles_free_and_adsorbed_deg": {"at its bonded N": [[111.5, 114.8, 129.7], [102.8, 105.0, 115.7]]}, "largest_move_in_the_slab_but_for_H_ang": {"O": 0.35}, "shortest_distance_to_its_periodic_images_ang": 3.43}, "parts_of_the_energy_eV": {"straining_the_slab": 1.24, "straining_the_adsorbate": 0.65, "between_its_periodic_images_without_the_slab": -0.01, "joining_the_two_in_those_shapes": -3.82}, "rVV10's_term_within_the_whole_eV": -0.62, "bader_charges_e": {"net_on_the_adsorbate's_atoms": 0.12, "at_its_closest_bonds_before_and_after": {"adsorbate N (which had bonds to 1 C, 1 H and 1 Si)": [-1.55, -1.6], "surface Si (which had bonds to 4 O)": [3.31, 3.31]}}, "dipole_of_the_free_adsorbate_debye": 1.26, "shift_of_the_vacuum_level_on_adsorption_eV": -1.31, "other_relaxed_structures": [{"binding": "1 of its N is bonded to 1 Si of the surface.", "closest_bonds": ["adsorbate N (which had bonds to 1 C, 1 H and 1 Si) to surface Si (which had bonds to 4 O), 1.91 Å"], "energy_from_the_same_zero_eV": -1.84}, {"binding": "It is split into C4H12NSi (bonded to the surface's O) and C4H10N (bonded to the surface's Si). Within the adsorbate 1 Si–N bond opened. Within the slab 1 Si–O bond opened.", "energy_from_the_same_zero_eV": -1.91}], "structure": {"about": "In Å, from the slab's nearest atom, with z along the outward normal.", "cell_ang": [[12.048, 0.0, 0.0], [-0.184, 12.041, 0.0], [0.0, 0.0, 34.0]], "adsorbate": ["Si -0.35 -2.74 0.26", "H 0.39 -2.55 -0.99", "H 0.54 -3.10 1.37", "C -0.42 -0.95 3.02", "C -1.61 -0.88 2.07", "C -2.10 0.56 1.98", "C -2.75 -1.77 2.58", "N -1.19 -1.31 0.70", "H -0.70 -0.53 3.99", "H -0.09 -1.98 3.19", "H 0.42 -0.37 2.63", "H -2.96 0.64 1.31", "H -2.42 0.90 2.97", "H -1.31 1.22 1.62", "H -3.11 -1.43 3.55", "H -2.41 -2.81 2.69", "H -3.59 -1.75 1.88", "H -1.92 -1.08 0.04", "C -1.96 -6.66 0.21", "C -1.05 -5.52 0.65", "C 0.41 -5.83 0.35", "C -1.24 -5.32 2.15", "N -1.46 -4.21 -0.06", "H -3.01 -6.42 0.39", "H -1.84 -6.91 -0.84", "H -1.72 -7.55 0.81", "H 0.61 -5.81 -0.72", "H 1.09 -5.12 0.84", "H 0.65 -6.83 0.72", "H -2.30 -5.15 2.39", "H -0.65 -4.49 2.55", "H -0.93 -6.22 2.67", "H -2.34 -3.93 0.39"], "nearest_atoms_of_the_slab": ["H 0.00 0.00 0.00", "Si -2.08 -4.13 -1.89", "O -2.82 -2.62 -1.35", "O -1.11 -5.47 -2.39", "O -3.85 -0.31 -1.12", "O -1.16 -3.13 -2.90", "O 1.01 -7.13 -2.90", "O 0.77 -8.81 -1.00", "O -3.62 -4.92 -1.82", "O 0.57 0.72 -0.34", "Si 0.03 -5.94 -3.45", "Si 1.93 -8.06 -1.95", "O -1.75 1.54 -1.23", "O -4.14 2.30 -0.79", "Si -4.15 -1.83 -1.74", "O 3.18 -7.07 -1.45", "Si -3.30 1.18 -1.61", "Si -0.13 1.77 -1.36", "O 1.05 -4.74 -3.86", "O 0.30 -1.51 -4.42", "H -5.07 2.42 -1.03", "Si -1.05 -2.38 -4.30", "O -5.34 -2.98 -1.46", "O -3.26 -6.22 -4.25", "Si -5.22 -4.54 -2.02", "O 2.66 -2.66 -4.08", "O 3.56 -4.99 -3.06"]}}, "orbital_levels_from_the_vacuum_eV": {"about": "A thin slab's edges differ from a thick crystal's, and may be those of either face. An empty level within 1.2 eV of the vacuum is left out.", "r²SCAN+rVV10": {"clean_slab_over_the_whole_zone": {"highest_filled": -8.0, "lowest_empty": -2.19}, "free_adsorbate": {"highest_filled": -5.37}, "with_the_adsorbate_on_the_mesh": {"highest_filled": -6.29, "shares_of_those_on_the_adsorbate": [0.81]}}, "HSE06": {"clean_slab_over_the_whole_zone": {"highest_filled": -8.93, "lowest_empty": -2.01}, "free_adsorbate": {"highest_filled": -6.06}, "with_the_adsorbate_on_the_mesh": {"highest_filled": -6.98, "shares_of_those_on_the_adsorbate": [0.85]}}}, "runs_below": "They are those on the slab with its adsorbate, and any that ran out of memory. The references' had like inputs, and are left out with their warnings. The first steps were stopped after six on purpose, which the DFT code can call a failure.", "run_times": ["relaxations with a learned potential, and not DFT (128 atoms): 48 s on one shared H100.", "search for poses with the learned potential PET-MAD-S 1.6.0 and D3 (128 atoms): 2,159 s on 16 vCPUs (AMD EPYC).", "r²SCAN+rVV10 first steps from several poses in the DFT code, 3 runs (128 atoms): 326 to 516 s each on 8 vCPUs (AMD EPYC, Intel Xeon).", "r²SCAN+rVV10 relaxation, 4 runs (128 atoms): 96 to 458 s each on 8 vCPUs (AMD EPYC, Intel Xeon).", "run in the DFT code that needed more memory, 4 runs: 100 to 314 s each on 8 vCPUs (AMD EPYC, Intel Xeon).", "r²SCAN+rVV10 single point, 3 runs (128 atoms): 138 to 469 s each on 16 vCPUs (AMD EPYC, Intel Xeon).", "rev-vdW-DF2 and RPBE single points (128 atoms): 58 s on 8 vCPUs (Intel Xeon).", "HSE06 single point (128 atoms): 398 s on 8 vCPUs (AMD EPYC).", "ωB97M-V single point (128 atoms): 343 s on 16 vCPUs (AMD EPYC)."]}